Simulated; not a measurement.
{"formula": "AgZnRuF6", "space_group": "P-31c", "property": "lattice thermal conductivity", "of": {"temperature_K": 300}, "method": {"name": "the phonons' Boltzmann equation with three-phonon, four-phonon and isotope scattering but none by spins, and wave-like tunnelling between branches, on forces from r²SCAN", "program": "The DFT code, phono3py 4.13 and FourPhonon 1.3, with our own scripts for the force constants", "known_error": "Our test against measurement left out runs that failed such a check."}, "notes": ["The crystal is taken as perfectly ordered, and any mixing of its elements on one kind of site, as in a solid solution, would usually lower the conductivity, and greatly if their masses differ widely.", "The forces are those of the antiferromagnetic state that was calculated, at 0 K. Heat that the spins carry is left out, and so is their scattering of phonons. That scattering would lower the lattice's part, above all where the spins are disordered. In our test at 300 K, MnF₂, MnO and MnTe, and NiO and Fe₂O₃ with a U, came out at 0.7 to 1.4 times their measured conductivities, but Cr₂O₃ at 3.4 times.", "Wavevectors q are in the reciprocal axes of the conventional cell.", "The remaining notes are on the crystal's structure and ground state.", "r²SCAN can choose the wrong magnetic order, or give one to a crystal that really has none."], "caution": "Some of these results are doubtful; see the notes after them.", "values": {"conductivity_W_per_m_K": null}, "structure": {"cell": {"a": 5.374, "c": 10.236}, "sites": [["Ag", "2b", 0, 0, 0], ["Zn", "2c", "1/3", "2/3", 0.25], ["Ru", "2d", "2/3", "1/3", 0.25], ["F", "12i", 0.0048, 0.3593, 0.6473]], "relaxed_in": "r²SCAN", "starting_structure": "a calculated one from the Alexandria database"}, "ground_state": {"method": "r²SCAN", "program": "dft", "energy_above_hull_meV_per_atom": 54, "magnetic_order": "antiferromagnetic", "kind_of_order_is_decided_in_this_method": false}, "notes_on_the_results": {"notes": ["The conductivity isn't settled, since the fitted force constants miss the harmonic forces by 5.4%, where the limit is 5%. That is a failure of the fit, which in a magnet or a metal can come of the electrons changing their state as the atoms move.", "The solution itself came to 1.31 W/(m K), as a mean over directions. That and the figures below may be far off, and count as no values. The force constants were fitted to the forces in 78 randomly displaced supercells, with Born charges found by perturbation theory with PBEsol+U, on the crystal as relaxed in that, with a U of 3.5 eV on Ru.", "By direction, the solution came to 1.56 W/(m K) in the plane of a and b, and 0.82 along c.", "The heat capacity is 2.53 MJ/(m³ K). In displacements as large as classical thermal motion's, the cubic forces are 23% of the harmonic ones. The strongest bonds set that figure, which says little of a loosely held atom. Over all the modes, most of which carry little heat, the phonons' widths are on average 6.9% of their frequencies. Four-phonon collisions make 13% of the scattering of those that carry the heat.", "Half of the heat is carried by phonons below 42 cm⁻¹, and nine tenths below 147, in a spectrum that reaches 529 and whose widest gap runs from 266 to 297. Half is carried by free paths of over 5.4 nm, in modes that hold 1.6% of the heat capacity. Half is carried by phonons that are faster than 1.5 km/s, and half by those that live longer than 3.1 ps. These medians follow whichever modes still carry the heat, so more scattering can raise them.", "By frequency, in steps of 25 cm⁻¹ from zero, the shares of the heat are 19, 38, 23, 5, 3, 2, 1, 3 and 1%, with 4% above 225. By branch, counted from the lowest at each wavevector, the first 6 carry 17, 18, 21, 8, 8 and 8%, and the other 48 together 20%.", "These are the 8 modes with the largest shares of the heat on this mesh of 405 wavevectors, each with its number of equivalent wavevectors, its frequency, speed and lifetime, and their joint share: branch 3 at q = (1/9, 0, 0), ×6, 34 cm⁻¹, 4.2 km/s, 8.1 ps, 6.9%; branch 3 at q = (1/9, 0, 1/5), ×12, 40 cm⁻¹, 3.7 km/s, 4.8 ps, 5.3%; branch 2 at q = (1/9, 0, 1/5), ×12, 19 cm⁻¹, 1.9 km/s, 12 ps, 3.7%; branch 1 at q = (1/9, 0, 1/5), ×12, 15 cm⁻¹, 1.5 km/s, 16 ps, 2.9%; branch 1 at q = (1/9, 0, 0), ×6, 12 cm⁻¹, 1.5 km/s, 22 ps, 2.4%; branch 2 at q = (1/9, 0, 0), ×6, 16 cm⁻¹, 2.1 km/s, 10 ps, 2.2%; branch 3 at q = (0, 0, 1/5), ×2, 20 cm⁻¹, 2.9 km/s, 17 ps, 2.1%; branch 1 at q = (1/9, 0, 2/5), ×12, 22 cm⁻¹, 1.5 km/s, 14 ps, 2.1%. The modes nearest Γ also stand for the longer waves that the mesh misses, so their shares, and those of the lowest frequencies, depend on the mesh.", "It would be 11% higher without four-phonon scattering, the same with one isotope of each element, and the same by relaxation times, which treat every collision as resisting the flow. Tunnelling between modes gives 30% of it, or 0.39 W/(m K), which is left out of the shares of the heat above. Our own correction for the longest sound waves, which phono3py's mesh samples poorly, gives 8% of the conductivity. In grains of 100 nm, whose walls scatter every phonon, it is 1.21 W/(m K), or 92% as much. That includes 0.39 W/(m K) of tunnelling, which was calculated again with the walls' scattering added to the modes' widths. Of the heat in those grains, tunnelling aside, half is carried below 46 cm⁻¹ and nine tenths below 169, and the lowest three branches carry 52%. With tunnelling, the conductivity within such a grain is 1.45 W/(m K) along a, 1.45 along b and 0.74 along c. Tunnelling isn't calculated again for the mean values without four-phonon scattering and with one isotope of each element, but is held at 0.39 W/(m K).", "By the fitted force constants, the lowest optical mode at Γ is 46 cm⁻¹, moving the atoms mostly perpendicular to c, with 41% of its kinetic energy on F, 35% on Ru and 24% on Zn; and the lowest mode of the waves that double the cell, at A, is 31 cm⁻¹, moving the atoms mostly perpendicular to c, with 32% of its kinetic energy on F, 28% on Ru, 23% on Ag and 18% on Zn. Under 40 cm⁻¹ the fit can be off by tens of cm⁻¹, and can hide a weak instability. A mode can be low because its atoms are heavy, so these shares needn't show which atom is held most loosely.", "At 300 K its phonons are strongly damped. Heat then also shifts their frequencies, which is left out, and can change the value by a third or more.", "Its harmonic spectrum, by frozen waves, isn't settled, since in the runs for the forces the crystal didn't keep the energy or the gap with which it relaxed. So its stability isn't known, and the same may have spoilt the numbers here.", "The remaining notes are on the crystal's structure and ground state.", "The magnetic order is undecided, since the states that were compared may fill their orbitals differently.", "Without a U, the gap in r²SCAN of a compound with moments on an open d shell can be several times too narrow.", "The ground state leaves out spin–orbit coupling, which is strong on Ru, and can change or remove the moments, and with them the order and any gap."]}, "run_times": {"this_property": ["Drawing of randomly displaced supercells: 2 s on 4 vCPUs (AMD EPYC).", "r²SCAN single point, 82 runs (spin-polarised): from 29 s (54 atoms, 2×2×2 k-mesh) to 6.1 min (90 atoms, 2×2×2 k-mesh) on 16 vCPUs, summing to 2.3 h.", "PBEsol+U single point, 4 runs (18 atoms, spin-polarised): from 15 s (24 k-points, light settings) to 27 s (42 k-points) on 4 vCPUs (AMD EPYC), summing to 82 s.", "PBEsol+U search for the lowest filling of the orbitals, 2 runs (18 atoms, 12 k-points, spin-polarised, light settings): 13 to 88 s each on 4 vCPUs.", "PBEsol+U relaxation, 2 runs (18 atoms, spin-polarised): 18 s (42 k-points, 5 steps) and 23 s (168 k-points, 2 steps) on 16 vCPUs (AMD EPYC).", "PBEsol+U single point with band energies, 2 runs (18 atoms, 168 k-points, spin-polarised): 26 s (bands at 10 k-points) and 34 s (bands at 72 k-points) on 16 vCPUs.", "PBEsol+U DFPT permittivity and Born charges with their ground state (18 atoms, 60 k-points, 240-point k-mesh for the field's response in a reduced basis, spin-polarised): 5.8 min on 16 vCPUs (AMD EPYC).", "phono3py and FourPhonon, phonon Boltzmann transport with three-phonon scattering and randomly sampled four-phonon processes, after a fit of force constants to given forces (18 atoms, 405 three-phonon q-points): 4.3 min on 16 vCPUs (AMD EPYC).", "Together these used 41 vCPU-hours."]}}